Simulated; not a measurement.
{"formula": "BaSrNiZn", "space_group": "R3m", "property": "plasma frequency and Fermi velocity", "method": {"name": "r²SCAN+rVV10", "program": "The DFT code and BoltzTraP2 26.3.1", "known_error": "In our tests on 28 metals, its plasma frequencies missed the measured ones by 13% in the median and were mostly too high, most of all in the magnets Fe and FeSn, at 1.7 and 2.6 times the measured."}, "notes": ["BoltzTraP2 interpolated the bands from 1248 irreducible k-points. The sums over the Fermi surface are at 300 K, without spin–orbit coupling. The plasma frequency is Drude's, unscreened. All electrons are taken to have one mean free path λ, which isn't calculated. Correlations that make electrons heavier are left out."], "values": {"plasma_frequency_eV": 2.57, "rms_fermi_velocity_1e5_m_per_s": 4.03, "resistivity_times_mean_free_path_1e-16_ohm_m2": 32.6, "lowest_plasma_frequency_eV": 2.54, "highest_plasma_frequency_eV": 2.62, "resistivity_times_mean_free_path_along_best_axis_1e-16_ohm_m2": 32.2, "resistivity_times_mean_free_path_along_worst_axis_1e-16_ohm_m2": 33.2}, "structure": {"cell": {"a": 4.295, "c": 24.539}, "sites": [["Ba", "3a", 0, 0, 0], ["Sr", "3a", 0, 0, 0.17], ["Ni", "3a", 0, 0, 0.4205], ["Zn", "3a", 0, 0, 0.7554]], "relaxed_in": "r²SCAN+rVV10", "starting_structure": "a calculated one from the Alexandria database"}, "ground_state": {"method": "r²SCAN+rVV10", "program": "dft", "energy_above_hull_meV_per_atom": 35, "magnetic_order": "none"}, "notes_on_the_results": {"notes": ["The plasma frequency is 2.54 eV in the ab plane and 2.62 along c, with a root mean square of 2.57. On their own k-mesh, these sums have 0.51 states per eV and atom at the Fermi level.", "The resistivity times λ is 32.2 × 10⁻¹⁶ Ω m² in the ab plane and 33.2 along c, with a harmonic mean of 32.6."]}, "run_times": {"this_property": ["r²SCAN+rVV10 single point with band energies, 2 runs (4 atoms, 392 k-points): 16 s (bands at 66 k-points) and 24 s (bands at 169 k-points) on 4 vCPUs (AMD EPYC).", "r²SCAN+rVV10 single point with band energies, 5 runs (4 atoms, 392 k-points): from 7 s (bands at 320 k-points) to 24 s (bands at 1,248 k-points) on 16 vCPUs (AMD EPYC), summing to 62 s.", "BoltzTraP2, band interpolation and Boltzmann transport, 4 runs (4 atoms, 3 bands): from 5 s (66 irreducible k-points) to 15 s (1,248 irreducible k-points) on 4 vCPUs (AMD EPYC), summing to 31 s.", "Together these used 21 vCPU-minutes."]}}